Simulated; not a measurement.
{"film": "amorphous In–Ga–Zn oxide (In:Ga:Zn = 3:2:1)", "defect": "one added H", "method": "Plane-wave PAW DFT in VASP 6.6.1, with the potentials In_d, Ga_d_GW, Zn, O and H, at 450 eV, in a periodic amorphous cell of about 72 metal atoms, made self-consistent at the one k-point (¼, ¼, ¼). Each run begins with a rough one in PBEsol, which in a charged cell gives a BRMIX warning, as it starts from neutral atoms. Every run is a single point at a structure that r²SCAN relaxed in our DFT code, in a cell that a learned potential had quenched. A defect's structure is a minimum from a search about one site. It needn't be the lowest there, nor its charge the stable one. The cell has one defect for about 100 O, and a uniform background cancels any charge. Its O are matched to the perfect film's by the least movement, which also names any vacant site, and a distance from the defect is from the nearest of that site and its H. r²SCAN and LAK are meta-GGAs, and HSE06 is a screened hybrid. A quadrupole coupling, as NMR sees it, is C_Q = eQV_zz/h, where V_zz is the largest principal value in size of the electric field gradient at the nucleus, with the atoms at rest and no spin. η is that tensor's asymmetry, from 0 to 1, and near 1 the sign of C_Q means little. Q is 2.85783 for ²H, −25.58 for ¹⁷O, 772 for ¹¹⁵In, 107 for ⁷¹Ga and 122 for ⁶⁷Zn, in mb (Pyykkö, Mol. Phys. 116, 1328, 2018), the last good to 8%. The cores are frozen, so their polarisation is left out. The atoms described are any H, any hydroxyl's O, the nearest metal to any H on metal and, where electrons are trapped, the nearby metal or pair of metals whose spheres gain most s electrons in r²SCAN. Beside an H, those must also match the metals that hold the electrons in our DFT code. If that leaves no O or no metal, the most changed one is added, which is that within 4 Å whose 1s level the defect moves most, up or down. In, Ga and Zn count as bonded to O within 2.65, 2.35 and 2.5 Å, and to H within 2.45, 2.2 and 2.25, and H to O within 1.3.", "film's_making": "The film is modelled by 8 cubic, periodic and stoichiometric cells of 174 atoms, with no surface and no hydrogen of their own. A learned potential cooled each from a melt, at 10 K/ps from 1,900 to 700 K, at no pressure. r²SCAN relaxed the cells to zero pressure, though a cube keeps a shear stress of about 1 GPa, and aged them: it put a vacancy (neutral, and +2) or a proton at each O, or a hydride beside each metal atom, relaxed, undid that and relaxed again, and kept any form that was over 0.04 eV lower with no O–O or metal–metal bond. A wider search can still find lower ones. A sputtered or ALD film isn't made so, and its structure may differ.", "known_errors": "Against PySCF's r²SCAN with all electrons in 11 small molecules, the gradients at In, Ga and Zn were on average 10 to 12% too small with the usual potentials, and 2 to 4% with semicore ones, which free the next s and p shells. With either they were about 4% too small at O, and 3% too large at H. In four cells of amorphous InGaZnO₄, semicore potentials raised In's by 10%, Ga's by 9% and Zn's by 4%. No value here is corrected for that. In five defects' cells with the usual potentials, a cutoff of 600 eV or four k-points moved an element's in r²SCAN by under 1% on average. No larger cell was tried, and no second code has repeated a film.", "lab_check": "Against seven measured couplings of Zn, Ga and O in crystalline oxides and hydroxides, r²SCAN's median miss was 20%, which misses our bar of 15%, LAK's 20% and HSE06's 18%. r²SCAN's were 20 to 26% too small at three Ga, 43% at the one Zn, and up to 17% too large at three O. With semicore potentials, which we tried afterwards, its median miss was 18%. We found none at In or H, or in a film.", "series": "Quadrupole couplings: added H atoms in amorphous In–Ga–Zn oxide (In:Ga:Zn = 3:2:1)", "cell": {"name": "cell 8, site 126", "atoms_with_no_defect": "In36 Ga24 Zn12 O102", "side_Å": 13.08, "film's_density_g/cm³": 6.15}, "charge": "+1", "hydrogen_is": "a hydroxyl", "atoms_within_4_Å_of_the_defect_or_described_below,_by_their_numbers_in_this_cell,_xyz_in_Å": "H 174: 0.00 0.00 0.00; O 159: -0.93 -0.14 -0.29; O 118: 1.88 -0.27 -0.56; O 136: 0.10 -0.68 2.49; In 6: -0.36 1.75 -1.89; In 8: -0.66 -1.86 -1.77; In 11: -1.69 -1.35 1.63; Ga 56: 2.00 -1.93 0.24; O 75: 0.47 -2.74 -0.26; O 115: 1.24 2.52 -0.80; O 166: -0.24 0.01 -2.91; In 12: -2.68 1.28 -0.11; Zn 68: 2.76 1.40 -0.29; O 111: -2.33 0.73 1.92; O 150: -1.28 2.94 -0.28; Ga 53: 0.53 3.35 0.68; O 143: -2.08 -2.76 0.13; O 144: 0.49 2.60 2.38; In 14: -0.65 1.06 3.36; Zn 71: 2.71 -0.73 -2.32; O 160: -2.67 1.40 -2.31; O 126: 2.15 -2.60 1.96", "nuclei": [{"nucleus": "²H of atom 174", "is": "a hydroxyl's H", "neighbours_(and_how_many_O_each_metal_has)": "nearest O at 0.981 and 1.98 Å; its O has In at 2.26 Å (6 O), In at 2.28 Å (7 O), In at 2.39 Å (6 O), In at 2.54 Å (6 O)", "C_Q_MHz": {"r²SCAN": 0.251, "LAK": 0.25, "HSE06": 0.253}, "η": {"r²SCAN": 0.06, "LAK": 0.06, "HSE06": 0.06}}, {"nucleus": "¹⁷O of atom 159", "is": "a hydroxyl's O", "neighbours_(and_how_many_O_each_metal_has)": "In at 2.26 Å (6 O), In at 2.28 Å (7 O), In at 2.39 Å (6 O), In at 2.54 Å (6 O); H at 0.981 Å", "from_the_defect_Å": 0.98, "in_the_perfect_film": "In at 2.09 Å (6 O), In at 2.12 Å (6 O), In at 2.32 Å (6 O), In at 2.33 Å (5 O)", "moved_from_there_Å": 0.14, "in_the_perfect_film_in_r²SCAN": {"C_Q_MHz": 3.26, "η": 0.82}, "C_Q_MHz": {"r²SCAN": -5.83, "LAK": -6.15, "HSE06": -5.75}, "η": {"r²SCAN": 0.38, "LAK": 0.35, "HSE06": 0.39}}, {"nucleus": "¹¹⁵In of atom 12", "is": "the most changed metal within 4 Å", "neighbours": "O at 2.07, 2.13, 2.18, 2.21, 2.26 and 2.31 Å; nearest metal In at 2.96 Å", "from_the_defect_Å": 2.97, "in_the_perfect_film": "O at 2.07, 2.12, 2.17, 2.20, 2.20 and 2.41 Å; nearest metal In at 2.95 Å", "moved_from_there_Å": 0.07, "in_the_perfect_film_in_r²SCAN": {"C_Q_MHz": -206, "η": 0.97}, "C_Q_MHz": {"r²SCAN": 109, "LAK": 108, "HSE06": 113}, "η": {"r²SCAN": 0.66, "LAK": 0.67, "HSE06": 0.66}}], "other_atoms_within_4_Å": {"columns": "the atom (and its neighbours), its distance from the defect in Å, C_Q in MHz in the perfect film in r²SCAN, the same here in r²SCAN, LAK and HSE06, and η here in r²SCAN", "rows": ["O 118 (GaZn2) 1.98 -4.38 -4.13 -3.97 -4.24 0.48", "O 136 (In2Ga) 2.58 3.77 3.42 3.06 3.67 0.49", "In 6 (6 O, was 5 O) 2.60 -326 -262 -261 -276 0.27", "In 8 (7 O, was 6 O) 2.65 189 279 276 293 0.93", "In 11 (6 O) 2.71 -160 -206 -205 -217 0.99", "Ga 56 (4 O) 2.79 23.9 22.9 22.9 23.8 0.68", "O 75 (In2Ga, was InGa2) 2.79 5.43 4.86 4.48 5.11 0.14", "O 115 (InGaZn) 2.92 -3.13 -3.41 -3.31 -3.55 0.80", "O 166 (In2Ga) 2.92 5.28 5.30 4.95 5.55 0.62", "Zn 68 (4 O) 3.11 16.4 17.7 18.1 18.1 0.47", "O 111 (In4) 3.11 -2.13 -2.32 -2.16 -2.44 0.18", "O 150 (In3Ga) 3.22 -2.41 -2.34 -2.20 -2.53 0.58", "Ga 53 (5 O) 3.46 17.1 19.0 19.3 19.8 0.74", "O 143 (In4) 3.46 2.83 2.88 2.68 3.05 0.15", "O 144 (In3Ga) 3.56 -3.76 -3.88 -3.63 -4.11 0.62", "In 14 (5 O) 3.59 -164 -182 -180 -193 0.82", "Zn 71 (4 O) 3.64 27.1 22.8 23.2 23.3 0.62", "O 160 (In4, was In3) 3.80 5.44 5.28 4.99 5.52 0.33", "O 126 (InGa2) 3.90 6.00 5.53 5.22 5.75 0.56"]}, "run_times": ["r²SCAN ground state, with core levels and field gradients, in VASP, 2 runs (174 to 175 atoms): 695 to 703 s each on 16 vCPUs (AMD EPYC, Intel Xeon).", "LAK ground state, with core levels and field gradients, in VASP (175 atoms): 761 s on 16 vCPUs (AMD EPYC).", "HSE06 ground state, with core levels and field gradients, in VASP (175 atoms): 3,544 s on 16 vCPUs (AMD EPYC)."]}